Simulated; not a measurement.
{"formula": "C15H12Br2O3", "space_group": "P-1", "property": "band gap", "method": {"name": "HSE06, without phonons or spin–orbit coupling, but for the values that name the coupling", "program": "dft", "known_error": ""}, "notes": ["Coordinates of k are in the reciprocal axes of the conventional cell."], "values": {"band_gap_eV": 3.72, "gap_type": "direct", "valence_top_at": "zone-boundary point k = (0.5, 0, 0)", "conduction_bottom_at": "zone-boundary point k = (0.5, 0, 0)", "least_direct_gap_eV": 3.72, "band_gap_with_spin_orbit_eV": 3.72}, "structure": {"cell": {"a": 7.003, "b": 9.941, "c": 10.578, "alpha": 84.81, "beta": 82.04, "gamma": 70.24}, "sites": [["C", "2i", 0.0706, 0.3641, 0.3375], ["C", "2i", 0.0834, 0.2365, 0.4044], ["C", "2i", 0.182, 0.1285, 0.7892], ["C", "2i", 0.1823, 0.4493, 0.3656], ["C", "2i", 0.1915, 0.0983, 0.9191], ["C", "2i", 0.2065, 0.1901, 0.5041], ["C", "2i", 0.2163, 0.0271, 0.1792], ["C", "2i", 0.2335, 0.0454, 0.5646], ["C", "2i", 0.2588, 0.0198, 0.7021], ["C", "2i", 0.2842, 0.958, 0.965], ["C", "2i", 0.2984, 0.6477, 0.311], ["C", "2i", 0.3006, 0.4041, 0.4672], ["C", "2i", 0.3113, 0.2768, 0.536], ["C", "2i", 0.3497, 0.8787, 0.7479], ["C", "2i", 0.3644, 0.8495, 0.8765], ["H", "2i", -0.0048, 0.1721, 0.3831], ["H", "2i", 0.0518, 0.0737, 0.1757], ["H", "2i", 0.1085, 0.238, 0.7565], ["H", "2i", 0.1279, 0.1842, 0.9846], ["H", "2i", 0.2478, 0.9743, 0.2724], ["H", "2i", 0.2573, 0.696, 0.4041], ["H", "2i", 0.2861, 0.111, 0.161], ["H", "2i", 0.2763, 0.7305, 0.2348], ["H", "2i", 0.3825, 0.47, 0.4933], ["H", "2i", 0.4091, 0.7938, 0.6811], ["H", "2i", 0.4083, 0.2421, 0.6122], ["H", "2i", 0.4577, 0.5777, 0.3008], ["O", "2i", 0.1671, 0.5694, 0.2932], ["O", "2i", 0.2347, 0.9477, 0.5005], ["O", "2i", 0.3041, 0.9187, 0.0881], ["Br", "2i", 0.1006, 0.5731, 0.7951], ["Br", "2i", 0.5013, 0.6608, 0.9373]], "relaxed_in": "r²SCAN+rVV10", "starting_structure": "a measured one from the Crystallography Open Database"}, "ground_state": {"method": "r²SCAN+rVV10", "program": "dft", "energy_above_hull_meV_per_atom": 256, "band_gap_eV": 2.94, "magnetic_order": "none"}, "notes_on_the_results": {"notes": ["Spin–orbit coupling doesn't change the gap in r²SCAN on this structure, and so is taken not to change HSE06's."]}, "run_times": {"this_property": ["HSE06 single point with band energies (64 atoms, 18 k-points, bands at 7 k-points): 78 s on 32 vCPUs (Intel Xeon).", "r²SCAN single point, 2 runs (64 atoms): 13 s (18 k-points) and 22 s (60 k-points) on 16 vCPUs.", "r²SCAN single point with band energies, 3 runs (64 atoms, 18 k-points): from 9 s (bands at 15 k-points) to 21 s (bands at 96 k-points) on 16 vCPUs (AMD EPYC), summing to 43 s.", "r²SCAN+SOC single point with band energies (64 atoms, 18 k-points, with a search for the band edges over many further k-points): 36 s on 16 vCPUs (AMD EPYC).", "Together these used 72 vCPU-minutes.", "Of these, the runs added for a study of the band edges with spin–orbit coupling (methods run: r²SCAN, r²SCAN+SOC) used 30 vCPU-minutes.", "A calculation may also rest on runs that weren't added for it."]}}